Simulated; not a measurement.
{"formula": "FeAl2O4", "space_group": "I4_1/amd", "property": "phonon spectrum", "method": {"name": "harmonic phonons by finite displacements in r²SCAN+U", "program": "The DFT code for the forces and phonopy 4.13 for the interpolation, with our own scripts for the force constants and sums", "known_error": "In our tests of r²SCAN on magnetic insulators, mostly with a U, the highest optical frequency at Γ, without any longitudinal shift, was typically 1% from the measured one and at worst 35% (17 crystals), and the entropy, which lacks the spins' part, up to 22% too low (4)."}, "notes": ["The force constants are from frozen waves at 4 distinct wavevectors, on a superlattice that is at least 11 Å across.", "The LO–TO splitting is from Born charges and ε∞ found by perturbation theory with PBEsol+U, on the crystal as relaxed in PBEsol+U, with a U of 3.5 eV on Fe, so the longitudinal modes and the highest frequency are less sure than the rest.", "The optical frequencies at Γ are without the shift of the longitudinal modes.", "The sums over the modes are given whether or not the crystal survives to each temperature, and leave out anharmonicity, thermal expansion and the spins' part.", "An instability between the calculated wavevectors could be missed, as could a weak one to a uniform strain.", "The Debye temperature is that of a Debye spectrum with the same mean frequency, and can lie far from the usual one, which rests on the sound waves.", "The dispersion's lines are in the reciprocal axes of the conventional cell, and run from Γ up to the wave that doubles the primitive cell. A point with * is interpolated, which is least sure for the lowest branches, and can make a real mode imaginary. At ζ = 0 the longitudinal modes have their shift for that direction.", "Wavevectors q are in the reciprocal axes of the conventional cell.", "The remaining notes are on the crystal's structure and ground state.", "In our tests on oxides, the gap in r²SCAN with a U missed measured ones by 0.5 eV on average, and was about as often too wide as too narrow.", "r²SCAN+U can choose the wrong magnetic order, or give one to a crystal that really has none.", "With a U, an order of the d orbitals can distort a crystal far more than it really does."], "caution": "Some of these results are doubtful; see the notes after them.", "structure": {"origin_choice": 2, "cell": {"a": 5.716, "c": 8.294}, "sites": [["Fe", "4a", 0, 0.75, 0.125], ["Al", "8d", 0, 0, 0.5], ["O", "16h", 0, 0.0284, 0.2682]], "relaxed_in": "r²SCAN+U (U = 2.5 eV on Fe)", "starting_structure": "a calculated one from the Materials Project"}, "values": {"has_imaginary_modes": false, "highest_frequency_cm-1": 803, "optical_frequencies_at_gamma_cm-1": [176, 176, 180, 180, 216, 252, 255, 255, 260, 335, 335, 341, 386, 388, 405, 412, 435, 435, 463, 463, 465, 468, 469, 469, 522, 553, 554, 554, 584, 584, 617, 617, 651, 651, 651, 651, 653, 771, 784], "highest_longitudinal_frequency_at_gamma_cm-1": 801, "frequencies_at_zone_boundary_cm-1": {"q = (1/2, 0, 1/2)": [92, 112, 138, 162, 167, 211, 223, 246, 246, 295, 320, 331, 333, 342, 379, 386, 393, 401, 411, 423, 433, 469, 472, 475, 485, 485, 491, 529, 543, 557, 560, 565, 573, 617, 619, 632, 637, 642, 704, 770, 786, 803], "q = (0, 0, 1)": [123, 123, 133, 133, 229, 229, 234, 234, 293, 293, 331, 331, 341, 341, 366, 366, 393, 393, 404, 404, 429, 429, 486, 486, 488, 488, 532, 532, 540, 540, 591, 591, 599, 599, 629, 629, 641, 641, 708, 708, 786, 786], "q = (1/2, 1/2, 0)": [129, 129, 170, 170, 177, 177, 237, 237, 304, 304, 325, 325, 358, 358, 376, 376, 387, 387, 416, 416, 427, 427, 484, 484, 486, 486, 525, 525, 530, 530, 593, 593, 619, 619, 634, 634, 635, 635, 708, 708, 777, 777]}, "dispersion_cm-1": {"(ζ, 0, 0)": {"ζ = 0": [0, 0, 0, 176, 176, 180, 209, 216, 252, 255, 255, 260, 335, 335, 341, 386, 388, 405, 412, 435, 437, 463, 465, 468, 469, 469, 522, 530, 553, 554, 584, 584, 591, 617, 651, 651, 651, 651, 653, 771, 784, 797], "ζ = 1/2*": [83, 124, 146, 173, 188, 202, 209, 255, 267, 278, 281, 327, 340, 353, 365, 386, 403, 407, 410, 432, 438, 460, 468, 480, 481, 482, 502, 514, 550, 550, 559, 581, 600, 602, 623, 624, 634, 652, 710, 772, 781, 784], "ζ = 1": [123, 123, 133, 133, 229, 229, 234, 234, 293, 293, 331, 331, 341, 341, 366, 366, 393, 393, 404, 404, 429, 429, 486, 486, 488, 488, 532, 532, 540, 540, 591, 591, 599, 599, 629, 629, 641, 641, 708, 708, 786, 786]}, "(ζ, ζ, 0)": {"ζ = 0": [0, 0, 0, 176, 176, 180, 209, 216, 252, 255, 255, 260, 335, 335, 341, 386, 388, 405, 412, 435, 437, 463, 465, 468, 469, 469, 522, 530, 553, 554, 584, 584, 591, 617, 651, 651, 651, 651, 653, 771, 784, 797], "ζ = 1/4*": [94, 104, 150, 160, 166, 172, 231, 239, 241, 271, 280, 292, 327, 364, 366, 383, 388, 394, 429, 441, 447, 463, 468, 474, 478, 490, 501, 518, 553, 568, 569, 574, 593, 608, 613, 633, 655, 656, 694, 770, 773, 783], "ζ = 1/2": [129, 129, 170, 170, 177, 177, 237, 237, 304, 304, 325, 325, 358, 358, 376, 376, 387, 387, 416, 416, 427, 427, 484, 484, 486, 486, 525, 525, 530, 530, 593, 593, 619, 619, 634, 634, 635, 635, 708, 708, 777, 777]}, "(0, 0, ζ)": {"ζ = 0": [0, 0, 0, 176, 176, 180, 180, 216, 255, 255, 255, 260, 335, 335, 341, 386, 388, 405, 412, 435, 435, 463, 463, 465, 469, 469, 522, 547, 554, 554, 584, 584, 597, 617, 617, 651, 651, 651, 651, 771, 784, 801], "ζ = 1/2*": [92, 92, 151, 151, 164, 209, 209, 218, 265, 267, 279, 279, 325, 355, 355, 389, 393, 402, 426, 426, 437, 457, 457, 479, 479, 495, 521, 529, 555, 555, 572, 572, 604, 606, 606, 615, 653, 653, 692, 773, 774, 789], "ζ = 1": [123, 123, 133, 133, 229, 229, 234, 234, 293, 293, 331, 331, 341, 341, 366, 366, 393, 393, 404, 404, 429, 429, 486, 486, 488, 488, 532, 532, 540, 540, 591, 591, 599, 599, 629, 629, 641, 641, 708, 708, 786, 786]}}, "density_of_states": {"bin_width_cm-1": 50, "percent_of_modes": [0, 1, 6, 6, 5, 7, 6, 9, 10, 11, 8, 8, 12, 1, 2, 7, 0]}, "mean_frequency_cm-1": 440, "mean_frequency_by_element_cm-1": {"Fe": 209, "Al": 419, "O": 507}, "debye_temperature_of_the_mean_frequency_K": 843, "widest_gap_cm-1": 0, "zero_point_energy_meV_per_atom": 81.8, "vibrational_free_energy_meV_per_atom": {"50 K": 82, "100 K": 81, "200 K": 76, "298 K": 65, "600 K": -1, "1000 K": -143}, "vibrational_entropy_J_per_K_mol_atoms": {"50 K": 0.4, "100 K": 2.2, "200 K": 7.7, "298 K": 13.6, "600 K": 27.7, "1000 K": 39.7}, "isochoric_heat_capacity_J_per_K_mol_atoms": {"50 K": 1.1, "100 K": 4.5, "200 K": 12.2, "298 K": 17.1, "600 K": 22.5, "1000 K": 24.0}, "isochoric_specific_heat_at_298_K_J_per_g_K": 0.69, "mean_on_site_force_constant_N_per_m": {"Fe": 189, "Al": 317, "O": 267}, "rms_displacement_along_one_axis_at_298_K_Å": {"Fe": 0.074, "Al": 0.061, "O": 0.065}, "rms_displacement_along_one_axis_at_0_K_Å": {"Fe": 0.042, "Al": 0.043, "O": 0.05}, "rms_displacement_by_axis_at_298_K_Å": {"Fe": {"c": 0.062, "perpendicular to c": 0.079}, "Al": {"c": 0.061, "perpendicular to c": 0.061}, "O": {"c": 0.065, "perpendicular to c": 0.066}}}, "measured": ["The measured heat capacity is 17.77 J/(K·mol of atoms), at 298 K, by adiabatic calorimetry (Klemme and van Miltenburg, American Mineralogist, 2003).", "The measured standard entropy is 16.27 J/(K·mol of atoms), at 298 K, by adiabatic calorimetry (Klemme and van Miltenburg, American Mineralogist, 2003).", "A measured heat capacity is at constant pressure, and so tends to lie above one at constant volume. It also includes any share of the spins and of the conduction electrons.", "A measured entropy includes any share of the spins and of the conduction electrons, and what expansion adds, which a value at a fixed volume leaves out.", "Measured on FeAl2O4 (spinel, Fd-3m): Debye temperature 694.3 K (298 K, from elastic constants, ultrasonic pulse).", "Measured on FeAl2O4 (Fd-3m): heat capacity 123.48 J/(mol K), or 17.64 J/(K·mol of atoms) (298 K).", "Measured on FeAl2O4 (spinel, Fd-3m): heat capacity 123.5 J/(mol K) (298.16 K).", "Measured on FeAl2O4 (spinel): standard entropy 113.9 J/(mol K) (298 K, normal spinel, includes magnetic entropy).", "Measured on FeAl2O4 (hercynite, Fd-3m): standard entropy 113.5 J/(mol K) (298 K)."], "ground_state": {"method": "r²SCAN+U", "program": "dft", "energy_above_hull_meV_per_atom": 0, "magnetic_order": "antiferromagnetic"}, "notes_on_the_results": {"notes": ["The zone's boundary is listed only where a wave doubles the cell. The softest mode there has 46% of its kinetic energy on Fe, 28% on O and 26% on Al, and moves the atoms mostly perpendicular to c.", "The spectrum has no gap wider than 6 cm⁻¹.", "The forces are those of its calculated antiferromagnetic order at 0 K.", "Its d or f orbitals are ordered, and how its modes split depends on which of their states the search found.", "The remaining notes are on the crystal's structure and ground state.", "The crystal's relaxation began in space group Fd-3m with 14 atoms in the primitive cell, and didn't keep that symmetry.", "The lowest calculated mixture of competing phases rests on the fitted energy of Fe, with which that metal's compounds are usually off by 0.1 eV for each of its atoms, and seldom by over 0.3. Alloys and other metal-rich compounds of Fe are left out in r²SCAN+U, and one of them might lower the mixture."]}, "run_times": {"this_property": ["r²SCAN+U single point (14 atoms, 128 k-points, spin-polarised): 22 s on 4 vCPUs (AMD EPYC).", "r²SCAN+U single point, 34 runs (spin-polarised): from 13 s (14 atoms, 128 k-points) to 69 s (28 atoms, 64 k-points) on 16 vCPUs, summing to 18 min.", "PBEsol+U single point, 4 runs (14 atoms, 75 k-points, spin-polarised): from 4 s (light settings) to 6 s on 4 vCPUs (AMD EPYC), summing to 20 s.", "PBEsol+U search for the lowest filling of the orbitals, 2 runs (14 atoms, 16 k-points, spin-polarised, light settings): 4 to 5 s each on 4 vCPUs (AMD EPYC).", "PBEsol+U relaxation (14 atoms, 75 k-points, spin-polarised, 5 steps): 9 s on 4 vCPUs (AMD EPYC).", "PBEsol+U relaxation (14 atoms, 7×7×7 k-mesh, spin-polarised, 2 steps): 9 s on 16 vCPUs (AMD EPYC).", "PBEsol+U single point with band energies, 3 runs (14 atoms, 7×7×7 k-mesh, spin-polarised): from 12 s (bands at 21 k-points) to 22 s (bands at 13 k-points) on 4 vCPUs (AMD EPYC), summing to 49 s.", "PBEsol+U DFPT permittivity and Born charges with their ground state (14 atoms, 5×5×5 k-mesh, 6×6×6 k-mesh for the field's response in a reduced basis, 8×8×8 k-mesh for the sum of the electric susceptibility, spin-polarised): 1.9 min on 16 vCPUs (AMD EPYC).", "phonopy, phonon spectrum and thermal properties from given force constants (14 atoms): 6 s on 4 vCPUs (AMD EPYC).", "phonopy, phonon density of states from given force constants (14 atoms): 4 s on 4 vCPUs (AMD EPYC).", "phonopy, phonon dispersion from given force constants (14 atoms): 2 s on 4 vCPUs (AMD EPYC).", "Together these used 5.6 vCPU-hours."]}}